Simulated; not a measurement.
{"property": "formation energy and charge levels of a defect in a 2D semiconductor or insulator", "host": "monolayer ZrSe₂ (1T)", "formula": "ZrSe2", "defect": "an adatom of Y", "symbol": "Y_ad", "series": ["Adatoms on monolayer ZrSe₂, with what is put in changing", "Monolayers with Y as an adatom, with the host changing"], "method": "Plane-wave PAW DFT in our DFT code, on a free-standing monolayer that repeats only in its plane, with no symmetry and no vibrations. r²SCAN+rVV10 made 86 rough relaxations in a cell of 36 sites at one k-point, from different sites, remade bonds, random moves and net spins, and from the lowest neutral shapes among 120 relaxations in a learned potential. The search had no starts from the learned potential PET-MAD. In 3,051 other cases its starts gave a neutral form over 0.1 eV (4% of a typical gap) below the other first starts' in 1.0%, and such a form of another defect in 2.4%. That test covered only neutral states. r²SCAN+rVV10 relaxed the lowest few at each charge in the main cell of 108 sites at Γ, and HSE06, which has no dispersion here, relaxed the lowest few of those, and each charge's shape at the next. r²SCAN+rVV10 also tried HSE06's lowest. rev-vdW-DF2 relaxed only r²SCAN+rVV10's lowest, or failing that HSE06's. Each of these three functionals has its own lattice, which is held. Forces were brought under 0.025 eV/Å. The charges from −2 to +2 were tried. The screened hybrid is a single point on HSE06's structure. It is r²SCAN with a share of exact exchange that follows the sheet's calculated screening, from 7% at short range to 100% at long range. Spin–orbit coupling is only in the values that name it, which are single points with any moment along the normal. Each listed charge's lowest state in the main cell was tested by our DFT code's search for lower electronic states. A charged cell is corrected to a lone defect by our own form of the dielectric-slab correction (after Komsa and others, Phys. Rev. X 4, 031044), with r²SCAN+rVV10's static polarisabilities and the far atoms' potentials.", "lab_check_and_known_error": "This kind missed its lab check for levels, sites and ionisation energies, and passed it for the type of doping. The levels were measured by tunnelling in Mo and W dichalcogenides on substrates, while these sheets are free, and are themselves uncertain by 0.1 to 0.35 eV. With spin–orbit shifts added, HSE06's one-electron levels missed 21 measured depths by 0.30 eV on average (14% of the gap, against a mark of 10%), mostly by being shallower, and ordered 87% of clearly different pairs rightly. Its charge transition levels missed 12 by 0.29 eV (15%), the screened hybrid's by 0.27 (14%), and both ordered only 55% rightly. HSE06 had the measured type of doping in 24 of 26 cases, and the site, shape or spin in 10 of 14, some of them measured on thicker crystals, and two hosts' ionisation energies missed by 3% on average. Before doubtful measurements were set aside those were 25 of 29, 10 of 15 and, for three hosts, 6%. No formation energy was checked against a measurement. In r²SCAN+rVV10, and mostly in Mo and W dichalcogenides, a cell about twice as large moved formation energies and levels by 0.02 eV on average (under 1% of the mean energy or gap), though a shallow carrier's can move by 0.2. In that functional VASP repeated 49 formation energies to 0.02 eV on average (0.7% of their mean size), and 99 levels to under 0.01 eV (0.3% of the gap). In 59 cases from across this kind, a search with three times the starts found an HSE06 state that was over 0.1 eV lower (4% of a typical gap) at 10 of 195 charges, by up to 0.85 eV, though at none in a Mo or W dichalcogenide.", "definitions": "A defect counts as named while its guests stay near their sites and no other atom leaves its own by most of a bond. Other defects of the same atoms, such as swaps, weren't searched in full. Charge transition levels are thermodynamic, between the lowest shapes and spins found at each charge, and include the weakly screened energy of charging a sheet in vacuum. Of the band gaps, only the screened hybrid's and G₀W₀'s have that energy too, so a level just beyond another method's edge (a negative depth) can be inside a free sheet's gap. The screened hybrid's depths can be a few tenths of an eV too large, as its gap is mostly wider than G₀W₀'s and lacks spin–orbit coupling. A substrate or a dielectric would narrow the gap, and make donors and acceptors shallower. A carrier spreads over the cell if its mean weight on the outer half of the atoms is over 60% of that on all. A charge that is only such a carrier isn't counted, and a method that doesn't hold a charge has no value for its levels. A defect that is positive at mid-gap acts as a donor, and one that is negative as an acceptor, while a neutral one may still be a deep trap. There two charges are given where a level lies within 0.1 eV, and a neutral defect's spread carrier counts as given up. The screening length is 2π times the in-plane polarisability. One-electron levels are Kohn–Sham eigenvalues above that method's valence band, aligned by the far atoms with no charge correction. They're among the ten bands on either side of the last filled one, less those that spread over the cell. Without spin or spin–orbit coupling each holds two electrons. HSE06's solid reservoirs have r²SCAN+rVV10's cells, which are scaled to its own minimum unless they hold layers, chains or molecules. In a limit that is rich in one of the host's elements, the monolayer sets the other's, and no further compound is considered. A method in which the monolayer is unstable against its elements has no such limits. Heights count from the bent sheet, and nearest atoms are in Å from the defect's middle, with z along the normal. Moments are Hirshfeld's. A small v is a vacancy.", "notes": ["Y_ad(0) has another spin within 0.05 eV in HSE06, so its spin is undecided.", "Y_ad(-1) has another spin within 0.05 eV in HSE06, so its spin is undecided.", "The charge +3 wasn't tried, and may be stable too.", "In the screened hybrid the charge -2 is stable over less than 0.15 eV, which is within the method's error."], "host_values": {"lattice_constants_Å": {"HSE06": [3.792], "r²SCAN+rVV10": [3.793], "rev-vdW-DF2": [3.777]}, "bonds_in_HSE06_Å": {"Zr–Se": [2.69]}, "band_gap_eV": {"HSE06": 1.21, "screened hybrid": 1.82, "r²SCAN+rVV10": 0.84, "rev-vdW-DF2": 0.46, "r²SCAN+rVV10 with spin–orbit coupling": 0.69, "G₀W₀ from r²SCAN, on HSE06's structure": 1.74}, "valence_band_from_the_vacuum_eV": {"HSE06": -6.18, "screened hybrid": -6.5, "r²SCAN+rVV10": -5.99, "rev-vdW-DF2": -5.76, "r²SCAN+rVV10 with spin–orbit coupling": -5.83}, "static_screening_length_in_r²SCAN+rVV10_Å": 169.1, "carriers_trapped_by_the_perfect_sheet": {"about": "In the same cells and methods, the sheet with no defect was searched for a pair of holes or of electrons that traps itself, from joined atoms and broken bonds, and in HSE06 for a single carrier, from a few distortions. A positive depth means that they are lower trapped than in the band, and a negative one that the state is metastable. No barrier to trapping was calculated, and none of this was checked against a measurement.", "states": [{"carriers": "two holes", "structure_in_HSE06": "Of the host's atoms, these have drawn together: Se–Se from 3.79 to 2.39 Å. Of the host's atoms, these have drawn apart: Se–Zr from 2.69 to 3.69 Å (×2). The sheet bends by 0.3 Å across the cell.", "transition": "(+2/0)", "above_the_valence_band_eV": {"HSE06": -0.48, "screened hybrid": -0.25, "r²SCAN+rVV10": -0.73}}]}, "formation_energy_eV_per_formula_unit": {"HSE06": -4.71, "r²SCAN+rVV10": -4.49, "rev-vdW-DF2": -3.9}}, "formation_energy_when_neutral_eV": {"caution": "Some of these results are doubtful; see the notes after them.", "from hcp Y": {"HSE06": -0.68, "r²SCAN+rVV10": -0.93, "rev-vdW-DF2": -1.15}, "notes_on_the_results": {"caution": ["The defect overlaps its images, so this value depends on the cell's size. In r²SCAN+rVV10 it moves by +0.45 eV from Γ to the zone's boundary. In r²SCAN+rVV10 and rev-vdW-DF2 a carrier spreads over the cell, unlike in HSE06."]}}, "energy_released_as_the_free_neutral_atom_joins_the_sheet_eV": {"HSE06": 4.62, "r²SCAN+rVV10": 5.24, "rev-vdW-DF2": 5.38}, "charge_with_the_Fermi_level_at_mid_gap": {"HSE06": "+2 or +1", "screened hybrid": "+2 or +1", "r²SCAN+rVV10": "+2 or +1", "rev-vdW-DF2": "+1"}, "charges_stable_within_the_gap": {"HSE06": [2, 1, 0], "screened hybrid": [2, 1, 0, -1, -2]}, "charge_transition_levels": [{"transition": "(+2/+1)", "caution": "Some of these results are doubtful; see the notes after them.", "from_the_vacuum_eV": {"HSE06": -5.48, "screened hybrid": -5.51, "r²SCAN+rVV10": -5.6, "rev-vdW-DF2": -5.75, "r²SCAN+rVV10 with spin–orbit coupling": -5.6}, "above_the_valence_band_eV": {"HSE06": 0.7, "screened hybrid": 0.99, "r²SCAN+rVV10": 0.39, "rev-vdW-DF2": 0.01, "r²SCAN+rVV10 with spin–orbit coupling": 0.24}, "below_the_conduction_band_eV": {"HSE06": 0.51, "screened hybrid": 0.83, "r²SCAN+rVV10": 0.45, "rev-vdW-DF2": 0.45, "r²SCAN+rVV10 with spin–orbit coupling": 0.45}, "notes_on_the_results": {"caution": ["A carrier spreads over the cell at one of the two charges, so this value depends on the cell's size. In r²SCAN+rVV10 it moves by +0.06 eV from Γ to the zone's boundary."]}}, {"transition": "(+1/0)", "caution": "Some of these results are doubtful; see the notes after them.", "from_the_vacuum_eV": {"HSE06": -5.29, "screened hybrid": -5.31, "r²SCAN+rVV10": -5.37, "rev-vdW-DF2": -5.5, "r²SCAN+rVV10 with spin–orbit coupling": -5.37}, "above_the_valence_band_eV": {"HSE06": 0.89, "screened hybrid": 1.19, "r²SCAN+rVV10": 0.62, "rev-vdW-DF2": 0.26, "r²SCAN+rVV10 with spin–orbit coupling": 0.47}, "below_the_conduction_band_eV": {"HSE06": 0.32, "screened hybrid": 0.64, "r²SCAN+rVV10": 0.22, "rev-vdW-DF2": 0.2, "r²SCAN+rVV10 with spin–orbit coupling": 0.22}, "notes_on_the_results": {"caution": ["The defect overlaps its images, so this value depends on the cell's size. In r²SCAN+rVV10 it moves by +0.21 eV from Γ to the zone's boundary. In r²SCAN+rVV10, rev-vdW-DF2 and r²SCAN+rVV10 with spin–orbit coupling a carrier spreads over the cell, unlike in HSE06."]}}, {"transition": "(0/-1)", "from_the_vacuum_eV": {"HSE06": -4.96, "screened hybrid": -4.98}, "above_the_valence_band_eV": {"HSE06": 1.21, "screened hybrid": 1.52}, "below_the_conduction_band_eV": {"HSE06": -0.01, "screened hybrid": 0.3}}, {"transition": "(-1/-2)", "from_the_vacuum_eV": {"HSE06": -4.7, "screened hybrid": -4.71}, "above_the_valence_band_eV": {"HSE06": 1.48, "screened hybrid": 1.78}, "below_the_conduction_band_eV": {"HSE06": -0.28, "screened hybrid": 0.04}}], "agreement_of_the_methods": "HSE06, r²SCAN+rVV10 and rev-vdW-DF2 agree on the sign of the formation energy from the elements, and span 0.47 eV, or 41% of the largest. HSE06, screened hybrid, r²SCAN+rVV10 and rev-vdW-DF2 agree on its charge at mid-gap, though a level lies close to there. From the vacuum, the 4 functionals' (+2/+1) levels span 0.27 eV, or 22% of HSE06's gap. From the vacuum, the 4 functionals' (+1/0) levels span 0.21 eV, or 17% of HSE06's gap. From the vacuum, the 2 functionals' (0/-1) levels span 0.02 eV, or 2% of HSE06's gap. From the vacuum, the 2 functionals' (-1/-2) levels span 0.01 eV, or 1% of HSE06's gap.", "states": [{"charge": 2, "method": "HSE06", "net_spin_μB": 1, "structure": "One Y lies 1.40 Å beyond the sheet's outer plane of atoms, in line with a site of Se on the sheet's far side along the normal, with 3 Se at 2.61 Å and 3 Zr at 3.82 and 3.85 (×2) Å.", "largest_moments_μB": ["Zr 0.07", "Zr 0.07", "Zr 0.07", "Zr 0.06", "Zr 0.06", "Zr 0.05"], "Bader_charges_e": ["Y +1.90"], "electrons_spread_over_the_cell": 1, "one_electron_levels_in_the_gap_eV": {"HSE06": [], "r²SCAN+rVV10 with spin–orbit coupling": []}, "charge_correction_eV": 2.17, "nearest_atoms": ["Y 0.00 0.00 2.92", "Se 0.00 -2.23 1.57", "Se 1.94 1.10 1.58", "Se -1.94 1.10 1.58", "Zr 0.00 2.28 -0.14", "Zr 2.00 -1.16 -0.16", "Zr -2.00 -1.16 -0.16"], "next_states_found": [{"higher_by_eV": {"HSE06": 0.18}, "net_spin_μB": 1, "structure": "One Y lies 1.51 Å beyond the sheet's outer plane of atoms, in line with a site of Zr along the normal, with 3 Se at 2.67 Å and 1 Zr at 3.18 Å."}]}, {"charge": 1, "method": "HSE06", "net_spin_μB": 2, "structure": "One Y lies 1.35 Å beyond the sheet's outer plane of atoms, in line with a site of Se on the sheet's far side along the normal, with 3 Se at 2.61 Å and 3 Zr at 3.75 (×2) and 3.82 Å.", "largest_moments_μB": ["Zr 0.16", "Zr 0.15", "Zr 0.14", "Y 0.10", "Zr 0.08", "Zr 0.08", "Zr 0.07"], "Bader_charges_e": ["Y +1.85"], "one_electron_levels_in_the_gap_eV": {"HSE06": ["0.94 (×2): up, filled, 59% on Zr, 37% on Se"], "r²SCAN+rVV10 with spin–orbit coupling": []}, "charge_correction_eV": 0.68, "nearest_atoms": ["Y 0.00 0.00 2.88", "Se 1.97 1.10 1.58", "Se 0.03 -2.26 1.58", "Se -1.96 1.14 1.59", "Zr -1.96 -1.14 -0.10", "Zr 0.01 2.27 -0.11", "Zr 2.01 -1.16 -0.16"]}, {"charge": 0, "method": "HSE06", "net_spin_μB": 3, "structure": "One Y lies 1.30 Å beyond the sheet's outer plane of atoms, in line with a site of Se on the sheet's far side along the normal, with 3 Se at 2.62 Å and 3 Zr at 3.64 Å.", "largest_moments_μB": ["Zr 0.30", "Zr 0.30", "Zr 0.30", "Y 0.30", "Zr 0.18", "Zr 0.18", "Zr 0.18"], "Bader_charges_e": ["Y +1.76"], "one_electron_levels_in_the_gap_eV": {"HSE06": ["0.73 (×3): up, filled, 54% on Zr, 37% on Se, 8% on Y"], "r²SCAN+rVV10 with spin–orbit coupling": []}, "nearest_atoms": ["Y 0.00 0.00 2.90", "Se 2.01 1.16 1.68", "Se 0.00 -2.32 1.68", "Se -2.01 1.16 1.68", "Zr 1.93 -1.11 0.02", "Zr 0.00 2.23 0.02", "Zr -1.93 -1.11 0.02"], "next_states_found": [{"higher_by_eV": {"HSE06": 0.04}, "net_spin_μB": 1, "structure": "One Y lies 1.30 Å beyond the sheet's outer plane of atoms, in line with a site of Se on the sheet's far side along the normal, with 3 Se at 2.61 Å and 3 Zr at 3.65 Å."}]}, {"charge": -1, "method": "HSE06", "net_spin_μB": 2, "structure": "One Y lies 1.27 Å beyond the sheet's outer plane of atoms, in line with a site of Se on the sheet's far side along the normal, with 3 Se at 2.61 Å and 3 Zr at 3.52 and 3.59 (×2) Å.", "largest_moments_μB": ["Zr 0.30", "Zr 0.30", "Y 0.21", "Zr 0.18", "Zr 0.08", "Zr 0.08", "Zr 0.07"], "Bader_charges_e": ["Y +1.69"], "one_electron_levels_in_the_gap_eV": {"HSE06": ["0.64: up, filled, 53% on Zr, 38% on Se, 10% on Y", "0.70: up, filled, 56% on Zr, 36% on Se, 8% on Y", "0.78: up, filled, 55% on Zr, 35% on Se, 10% on Y", "0.83: down, filled, 55% on Zr, 35% on Se, 10% on Y"]}, "charge_correction_eV": 0.18, "nearest_atoms": ["Y 0.00 0.00 2.88", "Se 0.04 -2.34 1.71", "Se -2.00 1.21 1.71", "Se 2.04 1.18 1.72", "Zr -1.84 -1.06 0.08", "Zr 1.92 -1.08 0.05", "Zr 0.03 2.20 0.05"], "next_states_found": [{"higher_by_eV": {"HSE06": 0.02}, "net_spin_μB": 0, "structure": "One Y lies 1.26 Å beyond the sheet's outer plane of atoms, in line with a site of Se on the sheet's far side along the normal, with 3 Se at 2.61 Å and 3 Zr at 3.50 and 3.59 (×2) Å. Its moments are opposed (a broken-symmetry state), so this isn't a true gap between multiplets."}, {"higher_by_eV": {"HSE06": 0.07}, "net_spin_μB": 0, "structure": "One Y lies 1.27 Å beyond the sheet's outer plane of atoms, in line with a site of Se on the sheet's far side along the normal, with 3 Se at 2.62 Å and 3 Zr at 3.51 (×2) and 3.73 Å."}]}, {"charge": -2, "method": "HSE06", "net_spin_μB": 1, "structure": "One Y lies 1.23 Å beyond the sheet's outer plane of atoms, in line with a site of Se on the sheet's far side along the normal, with 3 Se at 2.62 Å and 3 Zr at 3.47 (×2) and 3.53 Å.", "largest_moments_μB": ["Zr 0.27", "Y 0.10", "Zr 0.08", "Zr 0.08"], "Bader_charges_e": ["Y +1.61"], "one_electron_levels_in_the_gap_eV": {"HSE06": ["0.60: up, filled, 53% on Zr, 36% on Se, 11% on Y", "0.74: up, filled, 56% on Zr, 35% on Se, 10% on Y", "0.80: up, filled, 57% on Zr, 34% on Se, 9% on Y", "0.72: down, filled, 52% on Zr, 35% on Se, 12% on Y", "0.85: down, filled, 57% on Zr, 34% on Se, 8% on Y", "1.14: down, empty, 60% on Zr, 36% on Se"], "r²SCAN+rVV10 with spin–orbit coupling": ["0.49: filled", "0.54 (×3): filled", "0.56: filled"]}, "charge_correction_eV": 1.22, "nearest_atoms": ["Y 0.00 0.00 2.85", "Se -2.04 1.18 1.70", "Se 2.08 1.15 1.74", "Se 0.04 -2.37 1.74", "Zr 0.03 2.11 0.09", "Zr -1.81 -1.08 0.09", "Zr 1.87 -1.08 0.06"]}], "lowest_neutral_shapes_of_the_search": [{"method": "r²SCAN+rVV10, roughly, in the small cell", "above_the_lowest_eV": 0.0, "net_spin_μB": 3, "structure": "One Y lies 1.29 Å beyond the sheet's outer plane of atoms, in line with a site of Se on the sheet's far side along the normal, with 3 Se at 2.63 Å and 3 Zr at 3.59 and 3.62 (×2) Å."}, {"method": "r²SCAN+rVV10, roughly, in the small cell", "above_the_lowest_eV": 0.31, "net_spin_μB": 1, "structure": "One Y lies 1.45 Å beyond the sheet's outer plane of atoms, in line with a site of Zr along the normal, with 3 Se at 2.67 Å and 1 Zr at 3.11 Å."}], "run_times": ["r²SCAN+rVV10 single point in our DFT code (36 atoms): 15 s on 4 vCPUs (AMD EPYC).", "r²SCAN+rVV10 rough relaxations of the search, up to eight in turn, in our DFT code, 17 runs (37 atoms): 62 to 4,908 s each on 4 vCPUs (AMD EPYC 9755).", "relaxations with a learned potential, and not DFT (37 atoms): 5 s on one shared H100.", "r²SCAN+rVV10 single point in our DFT code, 6 runs (108 to 109 atoms): 42 to 290 s each on 16 vCPUs (AMD EPYC, AMD EPYC 9755).", "r²SCAN+rVV10 relaxation in our DFT code, 16 runs (109 atoms): 199 to 886 s each on 16 vCPUs (AMD EPYC 9755, Intel Xeon 6975P-C, Intel Xeon Platinum 8488C).", "HSE06 single point in our DFT code (108 atoms): 16 s on one H200.", "HSE06 relaxation in our DFT code, 13 runs (109 atoms): 18 to 35 s each on one H100.", "HSE06 search for a lower electronic state in our DFT code, 5 runs (109 atoms): 38 to 55 s each on one H100.", "r²SCAN+rVV10 search for a lower electronic state in our DFT code, 5 runs (109 atoms): 529 to 2,662 s each on 16 vCPUs (AMD EPYC 9755).", "screened hybrid single point in our DFT code (108 atoms): 32 s on one H200.", "screened hybrid single point with a search for a lower electronic state in our DFT code, 5 runs (109 atoms): 110 to 182 s each on one H100.", "rev-vdW-DF2 single point in our DFT code (108 atoms): 57 s on 16 vCPUs (AMD EPYC).", "rev-vdW-DF2 relaxation with a search for a lower electronic state in our DFT code, 5 runs (109 atoms): 364 to 573 s each on 16 vCPUs (AMD EPYC 9755, Intel Xeon Platinum 8488C).", "r²SCAN+rVV10 spin–orbit single point in our DFT code (108 atoms): 15 s on one H200.", "r²SCAN+rVV10 spin–orbit single point with a search for a lower electronic state in our DFT code, 4 runs (109 atoms): 40 to 45 s each on one H100."]}